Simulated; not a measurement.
{"formula": "Cu2MnSiTe4", "space_group": "I-42m", "property": "Bader charges", "method": {"name": "r²SCAN+rVV10, with Bader's analysis of the density", "program": "our DFT code", "known_error": "In our tests on over 100 crystals, our DFT code's and VASP's mean charges of an element differed by 0.01 e in the median, and by about 0.3 e at most, in perchlorates, where our DFT code's match a calculation with all the electrons."}, "notes": ["A Bader charge is not an oxidation state: in a salt it's usually smaller, and in an alloy it also counts how the atoms share the space.", "Our own script averages the atoms' charges, and gives any maximum of the density on a bond between two like atoms of a non-metal or metalloid to those atoms.", "The values leave out spin–orbit coupling.", "The remaining notes are on the crystal's structure and ground state.", "Without a U, the gap in r²SCAN+rVV10 of a compound with moments on an open d shell can be several times too narrow.", "With spin–orbit coupling a gap in r²SCAN+rVV10 is usually too narrow, so it needn't be nearer the real one than the gap without.", "r²SCAN+rVV10 can choose the wrong magnetic order, or give one to a crystal that really has none."], "values": {"mean_charges_e": {"Cu": 0.2, "Mn": 0.95, "Si": 0.8, "Te": -0.54}, "mean_basin_volumes_Å3": {"Cu": 16.7, "Mn": 17.2, "Si": 17.1, "Te": 36.7}}, "structure": {"cell": {"a": 6.048, "c": 11.737}, "sites": [["Cu", "4d", 0, 0.5, 0.25], ["Mn", "2a", 0, 0, 0], ["Si", "2b", 0, 0, 0.5], ["Te", "8i", 0.2368, 0.2368, 0.3687]], "relaxed_in": "r²SCAN+rVV10", "starting_structure": "a calculated one from the Materials Project"}, "ground_state": {"method": "r²SCAN+rVV10", "program": "our DFT code", "energy_above_hull_meV_per_atom": 23, "magnetic_order": "antiferromagnetic"}, "run_times": {"this_property": ["Our DFT code, r²SCAN+rVV10 single point with Bader charges (16 atoms, 108 k-points, spin-polarised): 69 s on 16 vCPUs (AMD EPYC)."]}}